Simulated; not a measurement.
{"material": "amorphous SiO₂/largely crystalline HfO₂ with an oxide layer of 50% B and 50% Sc, at 10.9×10¹⁴ cations/cm²", "family": "thinner and thicker dipole layers between amorphous silica and largely crystalline hafnia", "design": {"dopant": "Sc", "codopant": "B", "share": 50, "cations": 12}, "added_cations_1e14_per_cm2": {"B": 5.44, "Sc": 5.44}, "method": "Learned potentials made this structure. NEP89 quenched the two films, and PET-MAD relaxed them, and then, with every mass set to 25 u, melted the middle of the stack at 5000 K, held it at 3200 K for 4.5 ps, cooled it to 1400 K in 9 ps and then to 100 K, and relaxed it. r²SCAN at 500 eV (PAW, Γ point, dipole correction) then relaxed it for up to 12 steps, towards 0.12 eV/Å. Atoms tagged 0 stayed where the potentials put them, and those tagged 2 moved as one body. The undoped stacks' and crystalline oxides' values were calculated beforehand in the DFT code, with the same PAW files. A threshold shift is the vacuum step of a blank, which is the same stack with a layer of HfO₂, less this stack's. The blank's layer has as many cations as this one. What HSE06 adds to the blank is taken from a blank with eight. No cell was tested for whether bonds still join the silica to the hafnia.", "check_against_measurements": "At this dose the method failed its check. With La, Al and Y, mean shifts from the blank were 0.37 V off, where predicting no shift gives 0.29, though the three came out in the measured order. From the stack with no layer, which wasn't the check's zero, they were 0.20 V off. The measured values were interpolated or scaled from other doses, and the other elements and quantities are unchecked at this one. No measured shift was compared for B. Measured with Sc alone, in other stacks: −0.05 V for a whole film of its oxide, with fixed charge taken out (Adachi et al., ECS Transactions 11(4), 157, 2007).", "limits": "There is no silicon channel, gate metal or fixed charge, and the layer was put at the interface by hand. The potentials have no explicit long-range electrostatics. PET-MAD's energies favour large dipoles more than r²SCAN's do, so it probably exaggerates differences between layers. The slab's free faces can set its gap. The melt's height is fixed by an assumed volume for each oxide, which the added thickness mostly repeats.", "note": "This is one small glass. Its step scatters from glass to glass by 0.6 to 1.2 V, depending on the layer, so only the mean of many is a prediction. A state's shares are as the DFT code divides it among the atoms, and another division would give other shares.", "zero_of_the_shifts": "The blank only adds HfO₂ to HfO₂, which should shift nothing, yet its vacuum step lies 0.41 ± 0.05 V from that of the stack with no layer, for an unknown cause. So the zero of these shifts is unsure by about that much, and those from the blank were mostly more negative than the measured ones. This layer's mean shift is negative from the blank and positive from the stack with no layer, so the calculation doesn't show which way it moves a threshold.", "threshold_shift_of_all_cells_V": {"mean": -0.246, "standard_error": 0.081, "cells": 127, "mean_from_the_stack_with_no_layer": 0.161}, "r2SCAN": {"vacuum_step_hafnia_less_silica_eV": -0.224, "slab_gap_eV": 4.203, "highest_filled_state_shares": {"O": 0.95, "Si": 0.0, "Hf": 0.05, "B": 0.0, "Sc": 0.0}, "lowest_empty_state_shares": {"O": 0.53, "Si": 0.23, "Hf": 0.05, "B": 0.02, "Sc": 0.17}, "threshold_shift_V": -1.554, "largest_force_left_eV_per_angstrom": 0.115, "dopants": {"B": {"effective_coordination_number": 2.78, "oxygen_bond_angstrom": 1.354, "share_of_its_oxygens_on_Si": 0.12, "share_of_its_oxygens_on_Hf": 0.44}, "Sc": {"effective_coordination_number": 5.37, "oxygen_bond_angstrom": 2.112, "share_of_its_oxygens_on_Si": 0.16, "share_of_its_oxygens_on_Hf": 0.61}}, "Si_O_Si_bridges": 45, "oxygens_on_one_Si": 6, "O_O_bonds": 0}, "structure_from_the_learned_potentials": {"cell_angstrom": [10.5, 10.5, 30.0], "elements": "O O O Si O O Si Si O O O O O O Si O O Si Si O O O Si O O Si Si Si Si O O O Si Si O O O O O O O O O Si O Si O O O O O O Si Si Si O Si O Si O Si O O Si O Si Si O O O O O O O Hf O O O Hf O O O Hf O O O O Hf Hf Hf O Hf Hf Hf O Hf Hf O Hf O Hf Hf O O O Hf Hf O O O O O Hf O O O Hf O O O Hf Hf O Hf O Hf Hf O O O O O O O O O Hf O O O O O O O B Sc O B Sc O O O O B B Sc Sc Sc O Sc O O O O O O O O O B B O O O", "tags": "001010111011001110000110000011110101011110001100110011000111111100001100212122211211121222112121112111212212211112122212222121111112221122221212111111111111111111111111111111", "positions_angstrom": [[1.993, 1.491, 8.994], [4.124, 2.274, 7.597], [4.327, 5.446, 13.581], [9.264, 4.665, 6.073], [8.777, 9.276, 10.285], [5.684, 2.677, 5.566], [5.474, 0.007, 9.51], [3.768, 4.35, 11.131], [4.651, 1.198, 10.319], [8.797, 4.752, 7.627], [7.3, 9.155, 12.41], [0.945, 5.868, 9.971], [2.145, 7.383, 8.057], [10.11, 0.345, 8.749], [6.561, 5.618, 10.73], [1.953, 9.943, 12.078], [3.469, 3.686, 9.724], [0.971, 0.713, 7.986], [4.201, 2.12, 5.991], [4.209, 0.537, 5.629], [8.827, 8.846, 6.082], [4.177, 3.103, 12.12], [8.553, 0.033, 9.313], [0.707, 1.694, 6.704], [6.186, 9.282, 6.062], [2.077, 8.446, 6.824], [9.853, 7.606, 6.392], [4.667, 9.713, 6.45], [5.131, 1.794, 11.771], [2.396, 7.934, 16.586], [7.494, 5.207, 11.976], [6.857, 4.867, 9.318], [0.854, 7.152, 9.022], [8.822, 4.871, 12.912], [7.365, 2.613, 7.696], [4.967, 5.384, 10.952], [4.688, 10.034, 8.038], [6.322, 0.236, 15.119], [1.5, 7.277, 12.258], [0.856, 8.446, 10.092], [4.885, 0.739, 12.962], [10.065, 7.369, 8.018], [2.804, 2.816, 5.418], [7.881, 3.848, 8.614], [6.611, 2.425, 11.767], [8.205, 2.415, 11.474], [1.689, 9.894, 7.429], [1.978, 3.761, 7.695], [10.16, 5.434, 12.16], [6.788, 7.205, 10.583], [3.549, 8.567, 6.149], [7.71, 10.076, 8.086], [4.885, 0.856, 14.628], [1.095, 5.818, 11.613], [2.926, 2.761, 8.564], [8.186, 3.61, 5.399], [1.425, 3.113, 6.31], [5.315, 9.248, 10.535], [8.699, 9.753, 11.824], [7.021, 0.649, 9.867], [6.135, 8.31, 11.567], [8.92, 3.252, 12.656], [5.049, 8.423, 17.212], [0.931, 8.684, 11.689], [9.304, 6.249, 5.656], [7.235, 2.443, 6.074], [7.643, 9.903, 6.475], [7.726, 0.898, 5.783], [8.533, 3.021, 9.952], [2.377, 4.83, 11.834], [0.268, 4.088, 5.739], [0.856, 7.983, 5.841], [8.286, 4.822, 24.548], [9.399, 8.356, 20.931], [1.742, 3.069, 24.172], [8.988, 2.707, 18.631], [8.284, 1.323, 24.544], [0.271, 10.071, 22.787], [9.657, 8.32, 23.073], [4.127, 1.3, 20.937], [6.887, 8.362, 20.783], [0.269, 3.072, 22.785], [5.432, 8.338, 19.338], [7.745, 7.833, 15.944], [9.321, 4.75, 20.844], [2.994, 10.077, 22.589], [1.387, 9.991, 18.74], [1.743, 10.07, 24.174], [1.743, 6.569, 24.168], [6.994, 6.57, 24.176], [3.6, 3.004, 18.8], [2.484, 3.184, 20.526], [4.409, 8.322, 23.07], [2.663, 10.018, 20.504], [3.037, 8.322, 24.54], [8.042, 10.065, 20.472], [7.935, 6.566, 20.473], [6.459, 6.627, 19.027], [6.99, 3.07, 24.173], [9.203, 6.722, 18.947], [7.937, 3.089, 20.444], [6.159, 8.795, 15.623], [0.594, 1.321, 24.6], [6.918, 1.336, 20.777], [3.037, 4.82, 24.538], [9.657, 1.32, 23.073], [0.17, 1.268, 19.218], [5.846, 8.324, 24.601], [5.519, 3.069, 22.782], [3.983, 10.039, 18.967], [9.446, 1.38, 20.876], [8.709, 5.459, 14.386], [5.408, 1.232, 19.404], [2.995, 6.572, 22.584], [4.042, 4.79, 20.852], [5.521, 6.572, 22.786], [4.404, 1.32, 23.073], [0.596, 4.823, 24.598], [5.289, 4.93, 17.103], [8.245, 10.071, 22.589], [6.992, 10.07, 24.172], [9.655, 4.821, 23.073], [8.287, 8.32, 24.546], [4.088, 6.511, 16.81], [0.596, 8.318, 24.599], [2.637, 6.556, 20.458], [0.067, 8.297, 19.162], [6.848, 4.781, 20.695], [4.12, 8.302, 20.917], [1.591, 1.251, 20.669], [6.314, 3.024, 18.897], [8.243, 6.57, 22.59], [0.271, 6.57, 22.779], [5.845, 4.82, 24.597], [6.532, 10.084, 18.988], [1.518, 4.915, 20.821], [4.408, 4.82, 23.068], [5.843, 1.32, 24.599], [2.99, 3.066, 22.585], [3.036, 1.322, 24.548], [4.686, 1.534, 17.395], [8.241, 3.074, 22.588], [7.84, 3.072, 16.542], [5.523, 10.072, 22.78], [4.815, 6.681, 13.689], [9.096, 6.373, 16.138], [9.374, 10.083, 18.961], [1.623, 5.266, 15.339], [3.021, 10.023, 17.123], [8.832, 0.89, 11.692], [2.318, 1.469, 17.348], [3.824, 10.311, 15.275], [5.217, 7.578, 12.683], [1.106, 7.484, 16.468], [3.425, 2.072, 17.787], [5.38, 4.889, 19.296], [5.93, 3.09, 16.682], [3.255, 3.777, 14.04], [0.953, 3.142, 19.129], [0.055, 4.986, 19.228], [1.555, 8.327, 20.689], [3.942, 6.622, 18.837], [2.84, 5.162, 15.977], [1.272, 6.574, 18.902], [4.706, 2.478, 14.941], [10.488, 8.04, 16.97], [4.957, 7.237, 14.966], [0.777, 6.328, 15.69], [1.382, 4.386, 14.374], [2.056, 0.57, 12.722], [8.763, 3.468, 17.438], [9.45, 4.651, 17.333], [2.167, 1.659, 13.289], [10.055, 9.126, 12.461]]}, "structure_after_r2SCAN": {"cell_angstrom": [10.5, 10.5, 30.0], "elements": "O O O Si O O Si Si O O O O O O Si O O Si Si O O O Si O O Si Si Si Si O O O Si Si O O O O O O O O O Si O Si O O O O O O Si Si Si O Si O Si O Si O O Si O Si Si O O O O O O O Hf O O O Hf O O O Hf O O O O Hf Hf Hf O Hf Hf Hf O Hf Hf O Hf O Hf Hf O O O Hf Hf O O O O O Hf O O O Hf O O O Hf Hf O Hf O Hf Hf O O O O O O O O O Hf O O O O O O O B Sc O B Sc O O O O B B Sc Sc Sc O Sc O O O O O O O O O B B O O O", "tags": "001010111011001110000110000011110101011110001100110011000111111100001100212122211211121222112121112111212212211112122212222121111112221122221212111111111111111111111111111111", "positions_angstrom": [[1.993, 1.491, 8.994], [4.124, 2.274, 7.597], [4.204, 5.371, 13.354], [9.264, 4.665, 6.073], [8.766, 9.214, 10.247], [5.684, 2.677, 5.566], [5.48, -0.006, 9.485], [3.753, 4.351, 11.123], [4.641, 1.194, 10.242], [8.797, 4.752, 7.627], [7.286, 9.11, 12.372], [0.906, 5.842, 9.928], [2.145, 7.383, 8.057], [10.11, 0.345, 8.749], [6.531, 5.589, 10.688], [1.97, 9.814, 12.14], [3.487, 3.688, 9.702], [0.971, 0.713, 7.986], [4.201, 2.12, 5.991], [4.209, 0.537, 5.629], [8.827, 8.846, 6.082], [4.167, 3.069, 12.06], [8.557, 0.017, 9.323], [0.707, 1.694, 6.704], [6.186, 9.282, 6.062], [2.077, 8.446, 6.824], [9.853, 7.606, 6.392], [4.667, 9.713, 6.45], [5.108, 1.764, 11.701], [2.294, 7.762, 16.337], [7.423, 5.117, 11.936], [6.831, 4.852, 9.276], [0.854, 7.152, 9.022], [8.759, 4.805, 12.874], [7.365, 2.613, 7.696], [4.933, 5.39, 10.864], [4.688, 10.034, 8.038], [6.189, 0.147, 15.023], [1.434, 7.172, 12.255], [0.866, 8.422, 10.107], [4.832, 0.645, 12.822], [10.065, 7.369, 8.018], [2.804, 2.816, 5.418], [7.881, 3.848, 8.614], [6.597, 2.367, 11.744], [8.187, 2.375, 11.44], [1.689, 9.894, 7.429], [1.978, 3.761, 7.695], [10.065, 5.368, 12.062], [6.815, 7.168, 10.548], [3.549, 8.567, 6.149], [7.71, 10.076, 8.086], [4.758, 0.728, 14.482], [1.021, 5.732, 11.566], [2.926, 2.761, 8.564], [8.186, 3.61, 5.399], [1.425, 3.113, 6.31], [5.32, 9.215, 10.478], [8.69, 9.695, 11.783], [7.015, 0.626, 9.86], [6.128, 8.274, 11.504], [8.885, 3.184, 12.645], [4.891, 8.27, 16.995], [0.919, 8.604, 11.71], [9.304, 6.249, 5.656], [7.235, 2.443, 6.074], [7.643, 9.903, 6.475], [7.726, 0.898, 5.783], [8.528, 3.023, 9.941], [2.294, 4.734, 11.754], [0.268, 4.088, 5.739], [0.856, 7.983, 5.841], [8.085, 4.621, 24.278], [9.211, 8.121, 20.635], [1.541, 2.868, 23.902], [8.831, 2.49, 18.369], [8.083, 1.121, 24.274], [0.069, 9.869, 22.516], [9.456, 8.118, 22.803], [3.93, 1.118, 20.67], [6.712, 8.161, 20.531], [0.067, 2.87, 22.515], [5.265, 8.143, 19.11], [7.635, 7.747, 15.866], [9.141, 4.573, 20.552], [2.792, 9.876, 22.319], [1.236, 9.799, 18.466], [1.542, 9.869, 23.904], [1.542, 6.367, 23.898], [6.792, 6.368, 23.906], [3.458, 2.788, 18.537], [2.318, 2.974, 20.258], [4.208, 8.121, 22.8], [2.478, 9.82, 20.248], [2.836, 8.121, 24.27], [7.867, 9.872, 20.203], [7.784, 6.372, 20.179], [6.301, 6.436, 18.758], [6.788, 2.868, 23.902], [9.025, 6.536, 18.579], [7.763, 2.889, 20.179], [6.066, 8.68, 15.47], [0.393, 1.12, 24.33], [6.731, 1.145, 20.521], [2.836, 4.618, 24.268], [9.455, 1.119, 22.803], [-0.0, 1.073, 18.958], [5.644, 8.122, 24.33], [5.318, 2.868, 22.512], [3.826, 9.842, 18.738], [9.259, 1.184, 20.607], [8.625, 5.419, 14.324], [5.233, 1.03, 19.16], [2.794, 6.37, 22.314], [3.859, 4.586, 20.58], [5.32, 6.37, 22.516], [4.203, 1.118, 22.802], [0.395, 4.622, 24.328], [5.136, 4.728, 16.857], [8.043, 9.869, 22.319], [6.791, 9.869, 23.902], [9.454, 4.619, 22.803], [8.086, 8.119, 24.276], [3.988, 6.34, 16.577], [0.395, 8.116, 24.329], [2.462, 6.356, 20.196], [-0.088, 8.119, 18.899], [6.675, 4.585, 20.426], [3.925, 8.1, 20.658], [1.4, 1.05, 20.411], [6.161, 2.821, 18.626], [8.042, 6.369, 22.32], [0.07, 6.368, 22.508], [5.644, 4.619, 24.327], [6.373, 9.889, 18.733], [1.345, 4.713, 20.548], [4.207, 4.619, 22.798], [5.642, 1.118, 24.329], [2.789, 2.864, 22.315], [2.834, 1.12, 24.278], [4.53, 1.294, 17.145], [8.04, 2.872, 22.318], [7.721, 2.903, 16.273], [5.322, 9.87, 22.51], [4.752, 6.576, 13.52], [8.993, 6.287, 16.132], [9.211, 9.892, 18.705], [1.471, 5.103, 15.137], [2.888, 9.836, 16.892], [8.838, 0.838, 11.582], [2.169, 1.278, 17.065], [3.678, 10.145, 15.018], [5.166, 7.526, 12.565], [1.005, 7.328, 16.242], [3.279, 1.866, 17.513], [5.211, 4.692, 19.045], [5.817, 2.888, 16.485], [3.132, 3.669, 13.934], [0.81, 2.937, 18.852], [-0.082, 4.777, 18.968], [1.364, 8.13, 20.425], [3.792, 6.423, 18.588], [2.723, 4.996, 15.718], [1.115, 6.382, 18.625], [4.553, 2.347, 14.783], [10.396, 7.931, 16.72], [4.942, 7.058, 14.811], [0.648, 6.156, 15.524], [1.215, 4.224, 14.178], [2.066, 0.473, 12.721], [8.647, 3.265, 17.178], [9.377, 4.418, 17.092], [2.134, 1.606, 13.201], [10.034, 9.075, 12.449]]}, "run_times": ["melt and quench of 2 cells with the learned potential PET-MAD, 64 runs (174 atoms): 3,039 to 5,379 s each on 4 vCPUs (AMD EPYC).", "r²SCAN relaxation, 127 runs (174 atoms): 98 to 826 s each on 16 vCPUs (AMD EPYC, Intel Xeon).", "HSE06 single point, 4 runs (174 atoms): 584 to 919 s each on 16 vCPUs (AMD EPYC, Intel Xeon)."]}